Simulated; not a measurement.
{"formula": "Ca2Pt2Ag", "space_group": "Immm", "property": "surface energy and work function", "of": {"face": "(1 0 1)", "termination": "half a plane of Ag, with Ca at 0.80 Å beneath it as cut"}, "method": {"name": "r²SCAN on a slab", "program": "dft", "known_error": "In our r²SCAN tests, work functions were 0.2 eV too low on average and up to 0.7 (37 faces of 16 crystals), and five elements' mean surface energies within 21% of measurement; compounds' are untested."}, "notes": ["The surface stress is rough: in our test on one face of a metal, it went from 0.8 to 1.9 N/m with the mesh and the thickness.", "The cut leaves half of one plane on each side, and a face that ends in a whole plane can have very different values.", "The cut breaks 14.7 Ca–Ag (3.32 to 3.37 Å), 14.7 Ca–Pt (3.10 Å), 11.0 Ca–Ca (3.38 to 3.73 Å) and 7.3 Pt–Ag (2.73 Å) bonds per nm², for the two new faces together.", "The slab is bare and stoichiometric. A learned potential (PET-OMat) chose its cut and starting positions, from which r²SCAN relaxed it. A reconstruction may have been missed, and no other thickness was tried.", "The values leave out spin–orbit coupling."], "values": {"surface_energy_J_per_m2": 1.03, "work_function_eV": 3.07, "tensile_surface_stress_averaged_over_directions_N_per_m": 1.5, "outer_atoms_move_out_from_slab_middle_A": {"Ag": -0.18}}, "structure": {"cell": {"a": 4.488, "b": 5.72, "c": 8.403}, "sites": [["Ca", "4i", 0, 0, 0.2989], ["Pt", "4g", 0, 0.271, 0], ["Ag", "2b", 0, 0.5, 0.5]], "relaxed_in": "r²SCAN", "starting_structure": "a calculated one, made by putting other elements into a structure from the Materials Project or the Crystallography Open Database and relaxing it with the learned potential PET-OMat", "slab": {"atoms": 40, "thickness_A": 15.8, "surface_cell": {"a": 5.56, "b": 9.81, "gamma": 91.9}}}, "ground_state": {"method": "r²SCAN", "program": "dft", "energy_above_hull_meV_per_atom": 0, "magnetic_order": "none"}, "notes_on_the_results": {"notes": ["Another cut of this face gives 1.06 J/m², as the mean of its two sides."]}, "run_times": {"this_property": ["The learned potential PET-OMat, first guess at the structure, which DFT may not use (5 atoms): 9 s on 4 vCPUs (AMD EPYC).", "The learned potential PET-OMat, screening and relaxations of candidate slabs, 3 runs (at most 112 atoms): from 36 s (1 face) to 68 s (12 faces) on 16 vCPUs, summing to 2.4 min.", "r²SCAN relaxation in a fixed cell (20 atoms, 63 k-points, cell with vacuum, 4 steps): 20 s on 16 vCPUs (AMD EPYC).", "r²SCAN single point, 3 runs: from 25 s (20 atoms, 130 k-points, cell with vacuum) to 30 s (10 atoms, 1,020 k-points) on 16 vCPUs (AMD EPYC), summing to 81 s.", "r²SCAN single point (5 atoms, 2,080 k-points): 2.3 min on 4 vCPUs (Intel Xeon Platinum 8488C).", "r²SCAN relaxation in a fixed cell, 4 runs (cell with vacuum, 4 steps): from 28 s (15 atoms, 81 k-points) to 74 s (30 atoms, 35 k-points) on 16 vCPUs (AMD EPYC), summing to 3.3 min.", "r²SCAN single point, 5 runs: from 24 s (5 atoms, 2,366 k-points) to 2.0 min (40 atoms, 60 k-points, cell with vacuum) on 16 vCPUs, summing to 4.7 min.", "r²SCAN single point (5 atoms, 1,700 k-points): 44 s on 4 vCPUs (AMD EPYC).", "Together these used 3.5 vCPU-hours.", "These runs were for 5 cuts of its faces together."]}}